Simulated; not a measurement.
{"formula": "LiPu3Cl8", "space_group": "R-3m", "property": "relaxed structure and formation energy", "method": {"name": "r²SCAN+rVV10", "program": "dft", "known_error": "On compounds of Pa to Cm in our tests, with or without rVV10, it missed over 50 measured formation enthalpies by 0.07 to 0.08 eV per atom and 147 volumes by 2.2% on average."}, "notes": ["A learned potential took the relaxation's first steps, and DFT finished it. No distortion of lower symmetry was looked for, except any that an order of spins or orbitals brings, so the crystal may be unstable against one.", "The values with spin–orbit coupling rest on a further run, with no atom moved and the spins started along c. All the others leave it out. With Pa to Cm we haven't tested the coupling's effect on the formation energy against measurement, and it can differ much between functionals and between programs.", "The hull is built from a list of measured and predicted phases of these elements, in the same method. Most of those were relaxed by a learned potential and then loosely by DFT, which in a few left the potential's cell as it was.", "In our tests the cohesive energies of Th to Cm missed by up to 1 eV per atom.", "The density takes Pu's mass number as 244.", "The states at the Fermi level are averaged over about 0.1 eV.", "A label such as Cl1 counts that element's sites, in the structure's order.", "The formation energy is relative to bcc Li, distorted δ-Pu (not its usual form, antiferromagnetic in r²SCAN+rVV10, unlike the real metal) and Cl₂ molecules.", "Our list of phases has no other structure of this formula, so none was compared.", "A partly filled 5f shell has several states in r²SCAN, and a calculation can end in one that is up to 0.1 eV per atom above the lowest, with another gap and another ranking of the magnetic orders. In our tests, r²SCAN's volumes for metals with moments on plutonium ran from 6% too small to 10% too large. In our tests, r²SCAN put plutonium's dihalides, Pu₂Cl₅ and Pu₂Br₅ 50 to 150 meV per atom below mixtures of the metal and the trihalide. That is doubtful, since a study of the phase diagram of Pu and PuCl₃ found no lower chloride (Los Alamos report LADC-5728).", "The moments on plutonium are the spins alone, without the orbital moment, which opposes the spin and is usually as large or larger. The real moments on plutonium, and their order, may be quite different, and in many such metals they vanish. With five 5f electrons plutonium's real moment is about 1 μB at most, and with six it is zero, so a larger spin here doesn't mean a larger real moment.", "Plutonium has no stable isotope, so this crystal is radioactive.", "Without a U, r²SCAN+rVV10 can turn an insulating oxide or halide with moments into a metal.", "r²SCAN+rVV10 can give a metal moments that are too large, or that the real one lacks, and can choose the wrong order."], "caution": "Some of these results are doubtful; see the notes after them.", "structure": {"cell": {"a": 9.462, "c": 11.826}, "sites": [["Li", "3a", 0, 0, 0], ["Pu", "9e", 0.5, 0, 0], ["Cl", "6c", 0, 0, 0.2529], ["Cl", "18h", 0.1637, 0.8363, 0.0847]], "relaxed_in": "r²SCAN+rVV10", "before_relaxation": {"source": "a calculated one from the Alexandria database", "space_group": "R-3m", "cell": {"a": 8.23, "c": 18.937}, "sites": [["Li", "3a", 0, 0, 0], ["Pu", "9e", 0.5, 0, 0], ["Cl", "6c", 0, 0, 0.2537], ["Cl", "18h", 0.161, 0.839, 0.0742]]}}, "values": {"formation_energy_eV_per_atom": -2.363, "energy_above_hull_meV_per_atom": 37, "cohesive_energy_eV_per_atom": 4.3, "band_gap_eV": 0.0, "states_at_fermi_level_per_eV_per_atom": 0.97, "unenhanced_sommerfeld_coefficient_mJ_per_K2_per_mol_of_atoms": 2.3, "density_g_per_cm3": 5.56, "volume_Å3_per_atom": 25.47, "magnetic_order": "ferromagnetic", "kind_of_order_is_decided_in_this_method": true, "net_moment_μB_per_formula_unit": 17.0, "formation_energy_with_spin_orbit_eV_per_atom": -2.295, "band_gap_with_spin_orbit_eV": 0.0, "states_at_fermi_level_with_spin_orbit_per_eV_per_atom": 0.89, "dimensions_of_bonding": 3, "is_polar": false, "nearest_neighbours_Å": {"Li–Cl": 2.86, "Pu–Cl": 2.89}, "neighbours": {"Li": "8 Cl (6 at 2.86 and 2 at 2.99 Å) [LiCl₈ cube]", "Pu": "8 Cl (2 at 2.89, 4 at 2.93 and 2 at 2.94 Å) [PuCl₈ cube]", "Cl1": "3 Pu at 2.89 Å and 1 Li at 2.99 Å", "Cl2": "1 Li at 2.86 Å and 3 Pu (2 at 2.93 and 1 at 2.94 Å)"}, "lowest_mixture_of_other_formulas": [{"formula": "Pu2Cl5", "space_group": "C2/c", "share_of_atoms": 0.817, "formation_energy_eV_per_atom": -2.505, "structure_is_from": "OQMD"}, {"formula": "LiCl", "space_group": "Fm-3m", "share_of_atoms": 0.167, "formation_energy_eV_per_atom": -2.126, "structure_is_from": "the Materials Project"}, {"formula": "Pu", "share_of_atoms": 0.017}], "energy_above_that_mixture_meV_per_atom": 37}, "notes_on_the_results": {"notes": ["The crystal's relaxation moved far from the starting structure.", "Through its 8 Cl, Li shares edges with 12 Pu. Through its 8 Cl, Pu shares edges with 4 Li and 8 Pu.", "The crystal's strongest bonds, judged by their lengths, formed layers before its relaxation, and now form a three-dimensional network. A bond that joins them, Pu–Cl, has shortened from 4.91 to 2.94 Å.", "Its Fermi level lies less than 0.1 eV below a gap of about 0.4 eV, with 1 hole between them for every 12 atoms. DFT can miss strong correlation in the 5f bands of plutonium, so the real states at the Fermi level may be quite different."]}, "run_times": {"relaxation_and_ground_state": ["The learned potential PET-OMat, first guess at the structure, which DFT may not use (12 atoms): 6 s on 4 vCPUs (AMD EPYC).", "r²SCAN+rVV10 single point, 4 runs (12 atoms, spin-polarised): from 38 s (54 k-points, light settings) to 96 s (3×3×3 k-mesh) on 4 vCPUs (Intel Xeon), summing to 4.1 min.", "r²SCAN+rVV10 single point, 9 runs (spin-polarised, light settings): from 19 s (24 atoms, 3×3×3 k-mesh) to 7.8 min (24 atoms, 32 k-points) on 16 vCPUs (Intel Xeon), summing to 15 min.", "r²SCAN+rVV10 relaxation, 6 runs (spin-polarised): from 2.1 min (12 atoms, 128 k-points, 5 steps) to 7.8 min (12 atoms, 5×5×5 k-mesh, 20 steps) on 16 vCPUs (Intel Xeon), summing to 21 min.", "r²SCAN+rVV10 single point with band energies, 2 runs (12 atoms, 432 k-points, spin-polarised): 73 s (bands at 3 k-points) and 1.9 min (bands at 100 k-points) on 16 vCPUs (Intel Xeon).", "r²SCAN+rVV10 single point with density of states (12 atoms, 54 k-points, 432-point k-mesh for the density of states, spin-polarised): 44 s on 16 vCPUs (Intel Xeon).", "r²SCAN+rVV10+SOC single point with density of states (12 atoms, 54 k-points, 432-point k-mesh for the density of states): 3.8 min on 16 vCPUs (Intel Xeon).", "Together these used 12 vCPU-hours."]}}